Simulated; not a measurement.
{"formula": "Ca2Pd6Bi", "space_group": "C2/m", "property": "optical response and colour of a metal", "method": {"name": "r²SCAN", "program": "dft", "known_error": "In our tests on 21 metals, its reflectance near 633 nm missed the measured one by 4 percentage points in the median, but by 19 to 28 in copper, TiN and AuAl₂, and in an earlier test by 38 in VN."}, "notes": ["The spectrum is that of independent particles, without local fields or spin–orbit coupling. The free electrons' damping isn't calculated, but taken as 0.1 eV. The transitions between bands are smeared by 0.1 eV, and their lifetimes, which would smooth peaks and dips, are left out.", "A reflectance is a flat surface's at normal incidence, and the colour is that of its mirror reflection in daylight. They and ε are means over polarisations. The film is free-standing and has that mean ε, and the sunlight is AM1.5G. The sphere is far smaller than the wavelength, and a value for a range is a mean over photon energy.", "The lowest plasmon is taken as the first energy at which ε₁ rises through zero with an ε₂ under 2, or under 5 if that zero is sharp."], "structure": {"cell": {"a": 9.91, "b": 5.701, "c": 6.461, "beta": 103.87}, "sites": [["Ca", "4i", 0.3602, 0, 0.1744], ["Pd", "4i", 0.1191, 0, 0.6738], ["Pd", "8j", 0.1406, 0.2628, 0.3269], ["Bi", "2a", 0, 0, 0]], "relaxed_in": "r²SCAN", "starting_structure": "a calculated one from the Alexandria database"}, "values": {"unscreened_plasma_energy_of_free_electrons_eV": 3.95, "least_unscreened_plasma_energy_over_polarisations_eV": 3.45, "polarisation_of_plasmon_and_onset": "in the direction in which the crystal conducts best", "lowest_plasmon_eV": null, "interband_onset_eV": null, "reflectance_percent": {"450 nm": 49, "550 nm": 54, "633 nm": 56, "650 nm": 57}, "permittivity_at_633_nm": {"ε1": -5.8, "ε2": 14}, "interband_ε2": {"0.5 eV": 70, "0.75 eV": 42, "1 eV": 35, "1.25 eV": 28, "1.5 eV": 22, "2 eV": 14, "3 eV": 9.5, "5 eV": 5.4}, "plasmonic_quality_−ε1/ε2_at_633_nm": 0.41, "colour_CIELAB": {"L*": 79, "a*": -1, "b*": 5, "C*": 5}, "sunlight_absorbed_by_an_opaque_piece_percent": 39, "daylight_through_a_10_nm_film_percent": 32, "width_of_hyperbolic_range_eV": 0.0, "absorption_of_a_small_sphere_in_water_um2_per_um3": {"400 to 700 nm": 22, "700 to 1350 nm": 5.7}, "mean_interband_ε2_from_800_to_2500_nm": 37}, "ground_state": {"method": "r²SCAN", "program": "dft", "energy_above_hull_meV_per_atom": 46, "magnetic_order": "none"}, "notes_on_the_results": {"notes": ["The free electrons' plasma energy is 3.95 eV (4.5 at 32° from c, 3.8 at 18° from a and 3.4 along b). The plasmon is given for light polarised in the direction in which the crystal conducts best. That polarisation's ε₁ first rises through zero at 8.68 eV, but with an ε₂ of 2.0 that is too damped to count as a plasmon. With such a loss a zero counts only if its width is under a fifth of its energy, and this one's width is 5.19 eV. That polarisation has no plasmon up to 24 eV.", "For light polarised in the direction in which the crystal conducts best, the ε₂ of the transitions between bands is already over 1 at 0.3 eV, the lowest energy that is looked at, so no onset is given.", "At 633 nm, by axis, ε is −14 + 18i nearly perpendicular to the ab plane, −2.4 + 11i at 6° from a and −1.3 + 13i along b. Depending on the polarisation, the reflectance runs from 49 to 70%, a contrast of 21 points.", "The absorption of a small sphere of it in water has no strong, clear peak between 0.5 and 5 eV, but rises to 81 μm² per μm³ by 5 eV. The sphere's plasmon needs ε₁ near −3.5 and a small ε₂.", "From 7.47 eV to 8 eV, the highest that is looked at, ε₁ is negative for one polarisation and positive for another, and that is the widest of several such stretches. But to count as hyperbolic it has to be larger in size than ε₂ in both, and no such range is 0.05 eV wide. Within that stretch it comes nearest at 7.80 eV, where ε is −0.36 + 2.2i at 5° from c and 0.19 + 2.9i nearly perpendicular to the bc plane."]}, "run_times": {"this_property": ["r²SCAN single point with independent-particle optics (9 atoms, 384 k-points, 165 bands, k·p interpolation between the k-points): 71 s on 16 vCPUs (AMD EPYC)."]}}